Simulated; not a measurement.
{"formula": "GeSi3", "space_group": "P-4m2", "property": "a dopant's or impurity's charge states, levels and formation energy", "of": {"defect": "Y on Ge's site"}, "series": ["Guests on Ge's site in GeSi3 (P-4m2)", "Y on Ge's site in different crystals"], "results": {"r²SCAN": {"method": {"name": "r²SCAN supercell at one k-point, searched from several starting structures in PBEsol, corrected for its size, and set against HSE06's band edges, with the energies of the states that are stable or nearly so from a larger supercell of 96 atoms at four k-points", "program": "VASP 6.6.1 for the supercells and the alignment of the band edges, and our DFT code for the host's permittivities, gap in HSE06 and competing phases, with our own scripts for the search, the relaxations and the size correction", "known_error": "As it's run here, 23 levels of single acceptors were 0.20 eV from measured ones on average, or 48% of their mean depth, and mostly too deep. It gave no value for 1 more, which may be the harder ones. For impurities of all sorts it missed our pass mark in Ge, since it lacked over a fifth of the levels and it often mistook the change from one guest to another: 29 levels were 24% of the gap off on average, and mostly too high. The tests of the method as it's run here weren't blind: the calculation, and our rules for which values count, were refined after results on those cases had been seen, though nothing was fitted to them. With earlier builds and no larger supercell, a blind test missed our pass mark on 15 acceptors, whose depths were 0.20 eV from measured ones on average (75% of the mean depth), and mostly too large. Formation energies were checked only for 8 interstitial 3d metals in Si, and were 0.43 eV (16%) from measured ones on average, and mostly too low.", "formation_energies": "They are VASP's, all lowered by 0.01 eV, which is our DFT code's difference from it on single points at a charge of −1, each with its own elements. That is because VASP's PAW files here are lighter."}, "values": {"host_band_gap_in_HSE06_eV": 0.92, "stable_charges": [0, -1], "further_charges_may_be_stable": true, "transition_levels": [{"charges": "0/-1", "above_valence_band_eV": 0.14, "below_conduction_band_eV": 0.78}], "formation_energy_with_fermi_level_at_valence_band_top_eV": {"0": 4.69, "-1": 4.83, "-2": 6.3}, "formation_energy_with_fermi_level_in_mid_gap_eV": 4.37, "growth_for_these_energies": {"favours_the_defect": "most", "chemical_potentials_from_elements_at_0_K_eV": {"Y": -2.07, "Ge": 0.0}, "in_equilibrium_with": ["the phases into which the crystal would decompose, in its place", "elemental Ge", "solid Y₃Ge₅ from the Materials Project"]}, "unpaired_electrons": {"0": 1, "-1": 0}}, "bader_charges": {"method": "Bader's partition of r²SCAN's density in our DFT code, on VASP's structures and spins, in units of e. They are usually much smaller than formal charges.", "doubt": "For this defect, or for many in silicon, our DFT code warned of the partition, or left some electrons in basins without a nucleus. So all these charges may be far off.", "by_the_cell's_charge": {"0": {"guest": 1.67, "nearest_neighbours": [{"element": "Si", "count": 6, "mean_charge": -0.18, "in_the_perfect_crystal": 0.12}]}, "−1": {"guest": 1.68, "nearest_neighbours": [{"element": "Ge", "count": 1, "mean_charge": -0.59}, {"element": "Si", "count": 6, "mean_charge": -0.19, "in_the_perfect_crystal": 0.12}]}}}, "second_code": {"method": "Our DFT code repeated the stable states in r²SCAN as single points on VASP's structures and spins, with its own PAW files and its own energies of the elements. It then searched each for a lower electronic state, with the spin free and the atoms held. The structures, the band edges, any change in a larger supercell and any hydrogen-like estimate are taken from the first calculation, so those aren't checked.", "levels_above_valence_band": {"(0/−1)": {"VASP_eV": 0.14, "dft_eV": 0.15, "difference_as_percent_of_the_gap": 0.4}}, "formation_energy_from_the_elements_in_mid_gap": {"VASP_eV": 2.31, "dft_eV": 2.3, "difference_as_percent": -0.4}, "search_by_charge": {"0": "It found no state more than 0.05 eV lower.", "−1": "It found no state more than 0.05 eV lower."}}}, "HSE06": {"method": {"name": "HSE06 supercell at one k-point, with the atoms relaxed from where r²SCAN left them after a search in PBEsol, and corrected for its size, with r²SCAN's changes of energy in a larger supercell of 96 atoms at four k-points", "program": "Our DFT code, after the semilocal runs in VASP 6.6.1, with our own scripts for the search, the relaxations and the size correction", "known_error": "As it's run here, 22 levels of single acceptors were 0.12 eV from measured ones on average, or 29% of their mean depth. It gave no value for 2 more, which may be the harder ones. For impurities of all sorts it missed our pass mark in Ge, since it lacked over a fifth of the levels and it often mistook the change from one guest to another: 30 levels were 24% of the gap off on average, and mostly too high. The tests of the method as it's run here weren't blind: the calculation, and our rules for which values count, were refined after results on those cases had been seen, though nothing was fitted to them."}, "values": {"host_band_gap_eV": 0.91, "stable_charges": [0, -1], "further_charges_may_be_stable": true, "transition_levels": [{"charges": "0/-1", "above_valence_band_eV": 0.28, "below_conduction_band_eV": 0.63, "doubt": "Its hole may be widely spread, which in so small a cell makes it too deep"}]}}, "DD-RSH-CAM": {"method": {"name": "DD-RSH-CAM supercell at one k-point, with the atoms relaxed from where r²SCAN left them after a search in PBEsol, and corrected for its size, with r²SCAN's changes of energy in a larger supercell of 96 atoms at four k-points", "program": "Our DFT code, after the semilocal runs in VASP 6.6.1, with our own scripts for the search, the relaxations and the size correction", "known_error": "As it's run here, 20 levels of single acceptors were 0.53 eV from measured ones on average, or 122% of their mean depth, and mostly too deep. We count that as a miss. It gave no value for 4 more, which may be the harder ones. For impurities of all sorts it missed our pass mark in Ge, since it lacked over a fifth of the levels and it often mistook the change from one guest to another: 30 levels were 23% of the gap off on average, and mostly too high. The tests of the method as it's run here weren't blind: the calculation, and our rules for which values count, were refined after results on those cases had been seen, though nothing was fitted to them."}, "values": {"host_band_gap_eV": 0.86, "stable_charges": [0, -1], "further_charges_may_be_stable": true, "transition_levels": [{"charges": "0/-1", "above_valence_band_eV": 0.25, "below_conduction_band_eV": 0.62, "doubt": "Its hole may be widely spread, which in so small a cell makes it too deep"}]}}}, "formation_energy_from_the_elements_in_mid_gap": {"about": "The guest comes from its element at 0 K, and any atom that it replaces returns to its own, so no compound limits their chemical potentials. The Fermi level is in the middle of HSE06's gap, and each method has its own lowest charge there. The elements have r²SCAN's structures and magnetic orders in each method, but for weak moments and moves worth under 0.05 eV, and any change that r²SCAN found in a larger supercell is added in each. Unless it's noted otherwise, the r²SCAN and rev-vdW-DF2 values are VASP's, shifted by our DFT code's difference from it on single points in r²SCAN. The HSE06 value comes from the same code and supercells as its levels, with no dispersion forces. The rev-vdW-DF2 value comes from single points in VASP on r²SCAN's structures and spins, at each charge within 0.5 eV of the lowest in r²SCAN. HSE06's and rev-vdW-DF2's formation energies haven't been checked against measurements. HSE06's value rests on elemental Y, and a hybrid is poorly suited to a metal with partly filled d bands.", "r²SCAN": {"program": "VASP, shifted towards our DFT code", "charge": -1, "energy_eV": 2.3}, "HSE06": {"program": "our DFT code", "charge": -1, "energy_eV": 2.28, "by_charge_with_fermi_level_at_valence_band_top_eV": {"0": 2.46, "−1": 2.74}}, "rev-vdW-DF2": {"program": "VASP, shifted towards our DFT code", "charge": -1, "energy_eV": 2.02}, "agreement": {"on_the_sign": "they agree", "spread_eV": 0.28, "spread_as_percent_of_the_mean_size": 13}}, "explaining_quantities": {"about": "These are for the first supercell, and the charges that came out stable, except those whose energy is only an estimate. Each functional relaxes from the last one's structure, and stops once it's predicted to gain under 8 meV more (16 in r²SCAN, after its first step), so distances may be a few hundredths of an Å off its own minimum, or still the last one's. One k-point can split bonds that should be equal, by as much as 6% for a soft centre in a narrow gap, and so a splitting of that size doesn't show a real distortion. A guest's move off its site may be false too. Orbitals are Kohn–Sham ones at the supercell's one k-point, which misses the band edges, and count from that functional's own valence-band top with no correction for the cell's charge, so they aren't transition levels. The nearest atoms needn't all be bonded.", "host_band_edges_on_r²SCAN's_structure_with_the_mean_potentials_aligned": {"r²SCAN": {"valence_band_top_eV": 0.0, "conduction_band_bottom_eV": 0.57}, "HSE06": {"valence_band_top_eV": -0.23, "conduction_band_bottom_eV": 0.69}}, "host_static_permittivity_in_r²SCAN_principal_values": [12.4, 12.4, 12.4], "r²SCAN": {"moments_and_shares": "within VASP's atomic spheres", "nearest_atoms_of_the_replaced_atom_Å": {"Si": [2.39, 2.39, 2.4, 2.4]}, "by_charge": {"0": {"nearest_atoms_Å": {"Si": [2.75, 2.8, 2.85, 2.88, 3.14, 3.34]}, "guest_off_its_site_Å": 0.92, "largest_move_of_a_host_atom_Å": 1.27, "the_cell's_moment_μB": 1, "moment_on_the_guest_μB": 0.07, "highest_filled_orbital": {"eV": -0.05, "percent_on_the_guest": 14}, "lowest_empty_orbital": {"eV": 0.26, "percent_on_the_guest": 14}}, "-1": {"nearest_atoms_Å": {"Si": [2.77, 2.79, 2.89, 2.91, 3.11, 3.36], "Ge": [3.25]}, "guest_off_its_site_Å": 0.96, "largest_move_of_a_host_atom_Å": 1.42, "the_cell's_moment_μB": 0, "highest_filled_orbital": {"eV": -0.01, "percent_on_the_guest": 13}, "lowest_empty_orbital": {"eV": 0.99, "percent_on_the_guest": 35}}}}, "HSE06": {"moments_and_shares": "Hirshfeld's and Voronoi's, in our DFT code", "nearest_atoms_of_the_replaced_atom_Å": {"Si": [2.39, 2.39, 2.4, 2.4]}, "by_charge": {"+1": {"is_settled": false, "nearest_atoms_Å": {"Si": [2.69, 2.72, 2.84, 2.86, 3.25, 3.35]}, "guest_off_its_site_Å": 0.93, "largest_move_of_a_host_atom_Å": 0.88, "the_cell's_moment_μB": 0, "highest_filled_orbital": {"eV": -0.34, "percent_on_the_guest": 12}, "lowest_empty_orbital": {"eV": 0.73, "percent_on_the_guest": 6}}, "0": {"nearest_atoms_Å": {"Si": [2.73, 2.79, 2.83, 2.87, 3.16, 3.35]}, "guest_off_its_site_Å": 0.9, "largest_move_of_a_host_atom_Å": 1.25, "the_cell's_moment_μB": 1, "moment_on_the_guest_μB": 0.06, "highest_filled_orbital": {"eV": -0.05, "percent_on_the_guest": 6}, "lowest_empty_orbital": {"eV": 0.56, "percent_on_the_guest": 6}}, "-1": {"nearest_atoms_Å": {"Si": [2.76, 2.79, 2.88, 2.9, 3.12, 3.34], "Ge": [3.24]}, "guest_off_its_site_Å": 0.96, "largest_move_of_a_host_atom_Å": 1.42, "the_cell's_moment_μB": 0, "highest_filled_orbital": {"eV": 0.01, "percent_on_the_guest": 5}, "lowest_empty_orbital": {"eV": 1.36, "percent_on_the_guest": 15}}}}, "DD-RSH-CAM": {"moments_and_shares": "Hirshfeld's and Voronoi's, in our DFT code", "nearest_atoms_of_the_replaced_atom_Å": {"Si": [2.39, 2.39, 2.4, 2.4]}, "by_charge": {"+1": {"is_settled": false, "nearest_atoms_Å": {"Si": [2.7, 2.72, 2.84, 2.86, 3.24, 3.34, 3.36]}, "guest_off_its_site_Å": 0.95, "largest_move_of_a_host_atom_Å": 0.89, "the_cell's_moment_μB": 0, "highest_filled_orbital": {"eV": -0.34, "percent_on_the_guest": 12}, "lowest_empty_orbital": {"eV": 0.75, "percent_on_the_guest": 6}}, "0": {"nearest_atoms_Å": {"Si": [2.73, 2.79, 2.83, 2.87, 3.13, 3.33]}, "guest_off_its_site_Å": 0.93, "largest_move_of_a_host_atom_Å": 1.26, "the_cell's_moment_μB": 1, "moment_on_the_guest_μB": 0.07, "highest_filled_orbital": {"eV": -0.04, "percent_on_the_guest": 6}, "lowest_empty_orbital": {"eV": 0.54, "percent_on_the_guest": 6}}, "-1": {"nearest_atoms_Å": {"Si": [2.76, 2.78, 2.88, 2.89, 3.1, 3.33], "Ge": [3.23]}, "guest_off_its_site_Å": 0.98, "largest_move_of_a_host_atom_Å": 1.43, "the_cell's_moment_μB": 0, "highest_filled_orbital": {"eV": -0.03, "percent_on_the_guest": 5}, "lowest_empty_orbital": {"eV": 1.27, "percent_on_the_guest": 15}}}}}, "structure": {"host": {"relaxed_in": "r²SCAN", "relaxed_by": "our DFT code", "cell": {"a": 3.886, "c": 5.493}, "sites": [["Ge", "1a", 0, 0, 0], ["Si", "1c", 0.5, 0.5, 0.5], ["Si", "2g", 0, 0.5, 0.2549]], "starting_structure": "an ordered model of a disordered alloy, made by putting other elements into a structure from the Materials Project or the Crystallography Open Database and relaxing it with the learned potential PET-OMat"}, "defect_in_r²SCAN": {"supercell_vectors_Å": [[-3.886, -7.771, -5.493], [3.886, -7.771, 5.493], [-7.771, 3.886, 5.493]], "the_16_nearest_atoms_from_the_guest_by_charge_Å": {"0": [["Si", -0.23, -2.64, 0.73], ["Si", 1.69, -0.47, -2.19], ["Si", -0.21, 2.5, 1.35], ["Si", -2.0, -0.46, -2.02], ["Si", 1.82, 1.5, 2.08], ["Si", -2.22, 1.44, 2.04], ["Ge", -0.2, 3.35, -0.86], ["Si", 1.72, -2.48, 2.02], ["Ge", 3.64, -0.49, -0.75], ["Si", 1.74, -0.51, 3.34], ["Si", -2.16, -2.49, 2.03], ["Si", -2.14, -0.53, 3.35], ["Si", 3.68, 1.46, 0.64], ["Ge", -4.07, -0.51, -0.78], ["Si", 1.77, 1.44, -3.54], ["Si", -2.15, 1.4, -3.47]], "-1": [["Si", 1.65, -0.72, -2.1], ["Si", -0.29, -2.64, 0.87], ["Si", -2.06, -0.68, -1.91], ["Si", -0.28, 2.39, 1.64], ["Si", 1.75, 1.27, 2.23], ["Ge", -0.25, 3.17, -0.66], ["Si", -2.27, 1.18, 2.17], ["Ge", 3.59, -0.71, -0.62], ["Si", 1.65, -2.69, 2.19], ["Si", 3.61, 1.24, 0.79], ["Si", 1.69, -0.72, 3.5], ["Si", 1.72, 1.22, -3.41], ["Si", -2.21, -2.71, 2.19], ["Si", 1.7, 3.16, -2.06], ["Si", -2.23, 1.2, -3.33], ["Si", -2.22, -0.76, 3.5]]}}}, "notes": {"on all the methods": ["Charges from +1 to −3 were calculated, in a supercell of 48 atoms whose images lie 10.3 Å apart. There, at one mean-value k-point, away from Γ, VASP relaxed 63 defect structures with PBEsol, and then, with r²SCAN, the best at each charge that the defect held. A relaxation stops, often at its first step in the second functional, once it is predicted to gain under 4 meV more in the first or 8 meV in the second (16 after its first step), and that gain is counted. One that runs out of steps may have up to 50 meV left. The size correction (after Kumagai and Oba) uses a static permittivity of 12.4. Of the structures in PBEsol, 36 began from random distortions, at charges of +1, 0 and −1. Where PBEsol left other forms near the best there, the lowest few were relaxed in r²SCAN too. Last, three in PBEsol began from the best structure of a nearby charge. That stage found no clearly lower state that is counted. Since the first supercell's size can decide between close structures, five more of them, at charges of 0 and −1, were relaxed in r²SCAN in a larger one too. No clearly lower state came of that. Its best at −3 was so far from stable in PBEsol that it was taken no further.", "Only the nearest neighbours are listed, so longer bonds may be left out.", "Every value leaves out spin–orbit coupling, which in r²SCAN narrows the host's gap by 0.04 eV (7%).", "The host was relaxed with its symmetry kept. On a coarser k-mesh that both codes took, VASP's gap with the supercell's PAW files differs from our DFT code's in HSE06 by +0.010 eV (+1.1%), and in DD-RSH-CAM by +0.031 eV (+3.5%).", "DD-RSH-CAM's share of exact exchange comes from the electronic permittivity in r²SCAN, and wasn't made self-consistent. Fitted to the screening in the random-phase approximation on r²SCAN's bands, its inverse range is 1.23 Å⁻¹.", "The search can still miss a lower structure. In 91 settled defects of a random sample, twelve further random starting structures at each charge that they held lowered the least energy at some Fermi level by over 0.1 eV in 11, in r²SCAN's first supercell. The median of those falls was 0.4 eV (17% of the gap), and the largest 1.9 eV. Counting unstable charges too, 27 of 424 states fell by over 0.1 eV. This record's values include no such further random structures.", "To scale any error here, 0.1 eV is 11% of this crystal's gap in HSE06. The tests and other runs of ours that the methods' notes cite mostly used earlier builds of the programs."], "on r²SCAN": ["Aligned by the mean electrostatic potential, HSE06's valence-band top lies 0.23 eV below r²SCAN's, and its conduction-band bottom 0.12 eV above r²SCAN's, whose gap is 0.57 eV with the supercell's settings. Unless it is said below, a deep level stays put while those edges move, so its depth changes by that edge's shift.", "With r²SCAN, VASP also relaxed the states that are stable or nearly so in a larger supercell, of 96 atoms whose images lie 13.5 Å apart, and corrected them likewise. That changed their energies by +0.30 eV at 0 and +0.22 eV at −1. In that cell they and the perfect crystal were last relaxed with four k-points in place of one, which by itself changed their energies by up to 0.01 eV, except that a state with a trapped or a widely spread carrier kept one, and takes that change from a state without it. The results include those changes, while the structures are the first cell's. Any other charge takes the change of the nearest one that was repeated. Counting from the valence-band top, the first cell alone gave (0/−1) at 0.22 eV. A still larger cell might move the formation energy by up to as much again, either way.", "At a charge of 0 the hole has a wide orbital made of the band's own states, so that hole's energy is counted from the valence-band top, and moves with it from r²SCAN to HSE06. It isn't clear whether one of its orbitals shifts with a band edge from r²SCAN to HSE06, which leaves its donor level (between 0.57 and 0.92 eV below the conduction-band bottom) unsettled.", "At a charge of −1, it has 6 Si at 2.77 to 3.36 Å and 1 Ge at 3.25 Å, where Ge had 4 Si at 2.39 Å, and lies 1.0 Å off the site, and one Si atom has moved 1.4 Å away from the defect's site. At a charge of 0, with one unpaired electron and 37% of the atoms' spin on one Si and one Y, it has 6 Si at 2.75 to 3.34 Å, where Ge had 4 Si at 2.39 Å, and lies 0.9 Å off the site, and one Si atom has moved 1.3 Å away from the defect's site.", "These energies put the crystal 8 meV per atom above its competing phases of other formulas, which is within the functional's error, so it is taken as level with them, which narrows the chemical potentials' range or fixes them.", "These further numbers aren't settled. A state at a charge of +1 isn't counted, since a carrier is too loosely held for this method to be trusted on its energy. If it is counted, then by r²SCAN's own states, at +1, 0, −1 and −2, (+1/0) lies 0.10 eV above the valence-band top. A carrier in a wide orbital is counted from its band edge there, and moves with it from r²SCAN to HSE06. The energy of so spread a hole depends on the cell. At its one k-point, the perfect crystal's highest filled level lies 0.22 eV below the valence-band top.", "The supercell's shape and volume were held, and the strain around this Y reaches its images, so the formation energies may be too high or too low.", "Where Y has a partly filled d shell, its levels are less sure, since r²SCAN misplaces such a shell.", "The chemical potentials rest on energies at 0 K in r²SCAN, by our DFT code, of the elements, the host and any competing phases, each relaxed within its symmetry and searched for lower magnetic states in small cells. Those phases were picked from lists of known and predicted crystals by earlier calculations and learned potentials' estimates, so one may have been missed. Unmeasured cells that seem to be only the host with a little of the guest weren't counted."], "on HSE06": ["Our DFT code then relaxed the perfect cell and four of the defect's structures in HSE06, on the same lattice. The perfect cell's atoms hardly moved. The valence-band top and the gap of 0.91 eV are HSE06's by our DFT code for the crystal's own cell, whose atoms were relaxed likewise, but on a k-mesh and with its symmetry kept. That narrowed the gap by 0.01 eV.", "A carrier is widely spread in the hybrid. In so small a cell such a hole's exchange with itself and the size correction tend to make its level too deep, and it may really be shallow.", "A charge of +1 isn't counted, since its last carriers may belong to the host, and stay near the defect only in so small a cell. But it may be a real state of the defect.", "At each structure's end our DFT code searched for a lower electronic state, with the net spin free. The atoms were held in that search, so it can miss a state that is lower only once they have moved. For the states that count it found none more than 0.03 eV lower.", "With r²SCAN, VASP also relaxed the states that are stable or nearly so in a larger supercell, of 96 atoms whose images lie 13.5 Å apart, and corrected them likewise. That changed their energies by +0.30 eV at 0 and +0.22 eV at −1. In that cell they and the perfect crystal were last relaxed with four k-points in place of one, which by itself changed their energies by up to 0.01 eV, except that a state with a trapped or a widely spread carrier kept one, and takes that change from a state without it. HSE06 wasn't run in that cell, and its energies at those charges are given the same changes. Any other charge takes the change of the nearest one that was repeated.", "As the Fermi level rises through the gap, the defect's charge seems to go from +1 to 0, then −1. (+1/0) isn't settled, and came out 0.23 eV above the valence-band top and 0.68 eV below the conduction-band bottom. (0/−1) lies 0.28 eV above the valence-band top and 0.63 eV below the conduction-band bottom.", "Counting from the valence-band top, the study from r²SCAN's energies, in HSE06's gap of 0.92 eV on r²SCAN's structure, has (0/−1) at 0.14 eV.", "At a charge of −1, it has 6 Si at 2.76 to 3.34 Å and 1 Ge at 3.24 Å, where Ge had 4 Si at 2.39 Å, and lies 1.0 Å off the site, and one Si atom has moved 1.4 Å away from the defect's site. At a charge of 0, with one unpaired electron, it has 5 Si at 2.73 to 3.16 Å, where Ge had 4 Si at 2.39 Å, and lies 0.9 Å off the site, and one Si atom has moved 1.2 Å away from the defect's site. At a charge of +1, it has 5 Si at 2.69 to 3.25 Å, where Ge had 4 Si at 2.39 Å, and lies 0.9 Å off the site, and one Si atom has moved 0.9 Å away from the defect's site.", "The defect's own relaxation in HSE06 gained 0.01 eV at +1, 0.02 eV at 0, 0.01 eV at −1 and 0.01 eV at −2. At a charge of 0 a carrier has a wide orbital, which in so small a cell gains up to 0.13 eV too much by exchange with itself, so it may be bound that much less.", "The following capture's numbers are only for information, and aren't settled, since a carrier has a wide orbital, which so small a cell confines. At a charge of 0 the defect can capture an electron from the conduction-band bottom, which frees 0.63 eV. The atoms then move, by 3.1 amu^½ Å in mass-weighted distance, and give 0.15 eV to phonons, so the emission peaks at 0.48 eV. By the forces that set off that motion, the phonons' mean energy is 25 meV, and so the Huang–Rhys factor is 6.1. That makes the band 0.15 eV wide at half its height in the cold, and 0.22 eV at 300 K. The two states' parabolas cross 0.37 eV up, which is the classical barrier to capture without light. Any error in HSE06's gap passes into these energies."], "on DD-RSH-CAM": ["Our DFT code then relaxed the perfect cell and four of the defect's structures in DD-RSH-CAM, on the same lattice. The perfect cell's atoms hardly moved. The valence-band top and the gap of 0.86 eV are DD-RSH-CAM's by our DFT code for the crystal's own cell, whose atoms were relaxed likewise, but on a k-mesh and with its symmetry kept. That narrowed the gap by 0.03 eV. DD-RSH-CAM's share of exact exchange falls from 100% at short range to 8% at long range, which is the inverse of the crystal's electronic permittivity, and is half way between at 0.4 Å.", "A carrier is widely spread in the hybrid. In so small a cell such a hole's exchange with itself and the size correction tend to make its level too deep, and it may really be shallow.", "A charge of +1 isn't counted, since its last carriers may belong to the host, and stay near the defect only in so small a cell. But it may be a real state of the defect.", "At each structure's end our DFT code searched for a lower electronic state, with the net spin free. The atoms were held in that search, so it can miss a state that is lower only once they have moved. For the states that count it found none more than 0.03 eV lower.", "With r²SCAN, VASP also relaxed the states that are stable or nearly so in a larger supercell, of 96 atoms whose images lie 13.5 Å apart, and corrected them likewise. That changed their energies by +0.30 eV at 0 and +0.22 eV at −1. In that cell they and the perfect crystal were last relaxed with four k-points in place of one, which by itself changed their energies by up to 0.01 eV, except that a state with a trapped or a widely spread carrier kept one, and takes that change from a state without it. DD-RSH-CAM wasn't run in that cell, and its energies at those charges are given the same changes. Any other charge takes the change of the nearest one that was repeated.", "As the Fermi level rises through the gap, the defect's charge seems to go from +1 to 0, then −1. (+1/0) isn't settled, and came out 0.24 eV above the valence-band top and 0.63 eV below the conduction-band bottom. (0/−1) lies 0.25 eV above the valence-band top and 0.62 eV below the conduction-band bottom.", "Counting from the valence-band top, the study from r²SCAN's energies, in HSE06's gap of 0.9 eV, has (0/−1) at 0.14 eV. That puts (0/−1) 0.78 eV below HSE06's conduction-band bottom.", "At a charge of −1, it has 6 Si at 2.76 to 3.33 Å and 1 Ge at 3.23 Å, where Ge had 4 Si at 2.39 Å, and lies 1.0 Å off the site, and one Si atom has moved 1.4 Å away from the defect's site. At a charge of 0, with one unpaired electron, it has 6 Si at 2.73 to 3.33 Å, where Ge had 4 Si at 2.39 Å, and lies 0.9 Å off the site, and one Si atom has moved 1.3 Å away from the defect's site. At a charge of +1, it has 5 Si at 2.70 to 3.24 Å, where Ge had 4 Si at 2.39 Å, and lies 0.9 Å off the site, and one Si atom has moved 0.9 Å away from the defect's site.", "The defect's own relaxation in DD-RSH-CAM gained 0.01 eV at +1, 0.01 eV at 0, 0.01 eV at −1 and 0.01 eV at −2. At a charge of 0 a carrier has a wide orbital, which in so small a cell gains up to 0.16 eV too much by exchange with itself, so it may be bound that much less.", "The following capture's numbers are only for information, and aren't settled, since a carrier has a wide orbital, which so small a cell confines. At a charge of 0 the defect can capture an electron from the conduction-band bottom, which frees 0.62 eV. The atoms then move, by 3.3 amu^½ Å in mass-weighted distance, and give 0.16 eV to phonons, so the emission peaks at 0.45 eV. By the forces that set off that motion, the phonons' mean energy is 24 meV, and so the Huang–Rhys factor is 6.7. That makes the band 0.15 eV wide at half its height in the cold, and 0.22 eV at 300 K. The two states' parabolas cross 0.32 eV up, which is the classical barrier to capture without light. Any error in DD-RSH-CAM's gap passes into these energies."]}, "run_times": ["HSE06 single point, with a search for lower states, in our DFT code, 2 runs (48 atoms): 111 to 114 s each on 8 vCPUs (Intel Xeon).", "HSE06 relaxation, with a search for lower states, in our DFT code, 5 runs (48 atoms): 33 to 152 s each on 8 vCPUs (AMD EPYC).", "HSE06 band edges of the host in our DFT code (4 atoms): 4 s on 16 vCPUs (AMD EPYC).", "HSE06 relaxation of the host's own cell in our DFT code (4 atoms): 11 s on 8 vCPUs (Intel Xeon).", "HSE06 band edges of the host in our DFT code (4 atoms): 14 s on 8 vCPUs (Intel Xeon).", "DD-RSH-CAM single point, with a search for lower states, in our DFT code, 2 runs (48 atoms): 64 to 114 s each on 8 vCPUs (Intel Xeon).", "DD-RSH-CAM relaxation, with a search for lower states, in our DFT code, 5 runs (48 atoms): 73 to 383 s each on 8 vCPUs (AMD EPYC, Intel Xeon).", "DD-RSH-CAM band edges of the host in our DFT code (4 atoms): 4 s on 16 vCPUs (AMD EPYC).", "DD-RSH-CAM relaxation of the host's own cell in our DFT code (4 atoms): 11 s on 8 vCPUs (AMD EPYC).", "DD-RSH-CAM band edges of the host in our DFT code (4 atoms): 12 s on 8 vCPUs (Intel Xeon).", "HSE06 single point of a reference in our DFT code, 2 runs (2 atoms): 16 to 20 s each on 8 vCPUs (AMD EPYC).", "r²SCAN single point, with a search for lower states, in our DFT code, 3 runs (48 atoms): 22 to 117 s each on 8 vCPUs (AMD EPYC, Intel Xeon).", "r²SCAN single point of a reference in our DFT code, 2 runs (2 atoms): 4 to 18 s each on 8 vCPUs (AMD EPYC, Intel Xeon)."]}